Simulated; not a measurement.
{"formula": "BaAuZnSn2", "space_group": "I-4m2", "property": "orbital make-up of the electronic states", "method": {"name": "r²SCAN, with Löwdin's projections of the states", "program": "our DFT code", "known_error": "In our tests on 61 crystals, our DFT code and VASP agreed within 0.05 eV on a centre and 1 point on a share nine times in ten, but another choice of orbitals often changes a share by 10 to 60% of itself, and typically moves a centre by 0.1 eV, or by 0.3 for an early metal's d and 0.7 for a metal's p."}, "notes": ["Our DFT code projects the states on free atoms' orbitals, made orthogonal by Löwdin's method, and our own script averages over energy, so counts and shares are approximate.", "A shell's centre is the mean energy of the middle 80% of its filled states, over all its element's atoms, and its marks are the means around their 10% and 90% points. Its count includes its share of the bonds, so a formally empty shell has one too.", "In our tests against measurement (in arXiv:1505.05245 and arXiv:2007.11150), r²SCAN put the d states of Zn and Cd 1.6 to 3.2 eV too high.", "Energies are from the Fermi level, and states are counted down to −12 eV, or −17 for Ba 5p, Zn 3d, Sn 5s and Sn 5p. A shell may have gaps between its marks, so its centre is a mean and needn't be a level. Weight in a distant band can pull a mark far out, and the centre too.", "Densities of states are of both spins, and are converged to about 5%, except beside narrow peaks and in dips. Those at the Fermi level are averaged over about 0.1 eV, so beside a steep edge they take in its tail.", "The rest of the states lies in shells that aren't named, such as most elements' outer s, or in no orbital, as between the atoms. Most metals' empty p shells aren't projected on, so their neighbours' counts and shares take in part of that weight.", "The empty d shell of Ba is projected on for the shares, and not for the counts.", "The d shell of Ba is wide enough to take in part of the neighbours' states, so its weight at the Fermi level can be too high.", "These states are calculated without spin–orbit coupling, which would split Au 5d, Ba 5p and Sn 5p."], "values": {"filled_shells": {"Ba 5p": {"electrons_per_atom": 6.0, "centre_eV": -13.81, "lower_mark_eV": -13.9, "upper_mark_eV": -13.4}, "Au 5d": {"electrons_per_atom": 9.7, "centre_eV": -4.77, "lower_mark_eV": -5.5, "upper_mark_eV": -3.4}, "Zn 3d": {"electrons_per_atom": 10.0, "centre_eV": -7.57, "lower_mark_eV": -7.9, "upper_mark_eV": -7.3}, "Sn 5s": {"electrons_per_atom": 1.6, "centre_eV": -7.45, "lower_mark_eV": -9.3, "upper_mark_eV": -2.4}, "Sn 5p": {"electrons_per_atom": 3.5, "centre_eV": -2.69, "lower_mark_eV": -6.3, "upper_mark_eV": -0.6}}, "states_at_the_fermi_level_per_eV_per_atom": 0.33, "mean_states_per_eV_per_atom_in_ranges_from_the_fermi_level": {"−1.5 to 0 eV": 0.46, "−0.3 to 0 eV": 0.36, "0 to 0.3 eV": 0.31, "0 to 1.5 eV": 0.31}, "shares_at_the_fermi_level_percent": {"Sn 5p": 54, "Ba 5d": 20, "Au 5d": 6, "Sn 5s": 4, "Zn 3d": 1, "the rest": 15}, "states_at_the_fermi_level_per_eV_per_atom_of_its_element": {"Ba 5d": 0.34, "Au 5d": 0.1, "Zn 3d": 0.01, "Sn 5s": 0.035, "Sn 5p": 0.45}}, "structure": {"cell": {"a": 4.813, "c": 11.347}, "sites": [["Ba", "2a", 0, 0, 0], ["Au", "2c", 0, 0.5, 0.25], ["Zn", "2d", 0, 0.5, 0.75], ["Sn", "4e", 0, 0, 0.3713]], "relaxed_in": "r²SCAN", "starting_structure": "a calculated one from the Alexandria database"}, "ground_state": {"method": "r²SCAN", "program": "our DFT code", "energy_above_hull_meV_per_atom": 28, "magnetic_order": "none"}, "notes_on_the_results": {"notes": ["Within 1.5 eV of the Fermi level the density of states, per eV and atom and averaged over about 0.1 eV, is highest (0.66) at −1.10 eV. Within 1.5 eV of the Fermi level it is lowest (0.14) at +0.90 eV."]}, "run_times": {"this_property": ["Our DFT code, r²SCAN single point with density of states, 2 runs (5 atoms, 8×8×8 k-mesh, 15×15×15 k-mesh for the density of states): 56 to 71 s each on 4 vCPUs (AMD EPYC).", "Of these, the runs added for the analysis of the shells (methods run: r²SCAN) used 3.7 vCPU-minutes.", "Of these, the runs added for the analysis of the Fermi level (methods run: r²SCAN) used 4.7 vCPU-minutes.", "A calculation may also rest on runs that weren't added for it."]}}